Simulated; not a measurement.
{"kind": "the pinning of a ferroelectric domain wall by a point defect", "material": "AlN", "phase": "wurtzite (P6₃mc), whose non-polar parent has flat hexagonal layers. That phase is assumed, and needn't be the stable one, nor switch in practice", "condition": "on its own relaxed lattice", "wall": "180° wall on (11-20), the armchair inversion boundary", "defect": "Sc in place of Al, neutral", "site": "at (0.333, 0.667, 0) of the non-polar parent's cell", "method": "Plane-wave PAW DFT at 0 K, with no applied field and no zero-point energy, in our DFT code, whose builds are named with the runs below. The main method is r²SCAN+rVV10, on whose forces the structures were relaxed. The periodic cell has 240 sites and two walls, and is 23 Å long. Its vectors are held at the clean cell's, midway through a step. The defect repeats every 9.9 Å along the wall, one to 107 Å², and every energy is for that area. One wall was put at 6 places, 1.6 Å apart. At each, the defect began on its own site, wherever the switching had carried that, and its diffusion wasn't searched. Deep in a domain the defect lies 7.0 Å or more from either wall. Each time DFT relaxed it, the learned potential PET-MAD then relaxed 11 shaken copies, and DFT tried the lowest other forms that it found, and those from the wall's other places, if any. A wall's stated distance leaves out any slide or lean of under a fifth of a step. At its lowest place, the host's moves and any empty site count from a clean cell whose wall lies only about there, which can shift them by 0.1 Å or more. A climbing elastic band joins each place to the next. It began on the clean wall's path, and on another too where PET-MAD found a lower one from other orders of the moving rows. The wall was held flat, so that all the rows of atoms in one plane reverse together, and PET-MAD proposed the band's steps. A wall that moves row by row meets lower barriers. The values in r²SCAN, PBEsol, LDA and HSE06 are single points on the main method's structures, stretched to each one's own lattice, which tend to agree better than separate relaxations would. Our DFT code's energies are on a shifted 2×2×1 k-mesh, at a cutoff of 540 eV (510 in HSE06). Its search for lower electronic states was on for each of those points, which were closed shells, without spin.", "numerical_checks": "For 55 cases in AlN, GaN and ZnO, a cell of 1.5 or 2 times the area, with longer columns, changed 54 bindings by 0.012 eV on average (7% of their mean size, and 0.15 eV at most, though some under 0.04 eV rose by half or more), and one by 0.22 eV, or 46% (GaN's N vacancy with a charge of +3, which took another form in the wider cell). But the barrier through the defect, less the clean wall's, fell in 46 of the 47 that have one, on average by about 100% of its mean size, and in nine enough to change its sign. For three defects in PbTiO₃, at 2.25 times the area, those two changes were 27% and 87%. For six at HfO₂'s Pbca wall, at twice the area, they were 7% and 104%, and for a charged vacancy the second changed sign. At another of HfO₂'s (010) walls three bindings fell by 8 to 38%, most for a charged vacancy that had held the wall partway through a step. So barriers, and such bindings, hold only for the cell that is named. Other walls of fluorites, and the niobates, hadn't been compared so. In 16 cases VASP's bindings on the same structures differed by 4% on average. Three times as many shaken copies changed none of 15 defects in AlN, HfO₂ and PbTiO₃ by over 1 meV, but shakes can miss a lower form altogether. Only fluorites can have had such starts, and the method says if they did. ", "series": ["The 180° wall on (11-20), the armchair inversion boundary, in AlN, on its own relaxed lattice, with a defect at (0.333, 0.667, 0) of the non-polar parent's cell, in a supercell of 240 sites, changing the defect"], "lab_check": "No measured barrier or binding energy was found, nor any directly measured wall energy, so those are unchecked. The main method met five of six marks on walls' structure and gap, which were set beforehand. At GaN's (10-10) wall one domain's Ga layers lie 7.5 pm along c from the other's N layers, against a measured 8 ± 1 (7% less), and the wall expands by 4.7 pm, against 0 ± 4, which is the miss (1.7% of the planes' spacing; Labat et al., doi:10.1021/acsnano.5b03857). That plane is lower than (11-20), as is seen. The gap there is unchanged within 0.4%, where luminescence suggests a fall of 0.55% (arXiv:1607.04036). That met its mark only barely, so small changes of a gap shouldn't be trusted. In GaN with 31% Sc, the steps between facing columns are 2% larger for the metals, and 15% smaller for N, than those imaged in a film that its authors modelled at that share (arXiv:2312.08645).", "frame": "The wall lies in the xy plane, with the domain A above it and B below, and a step moves it upwards, so that B grows. From the non-polar parent, A's cations are shifted against its anions towards +x, and B's towards −x, and at a 90° wall both towards +z as well. A row is a line of atoms along x.", "meanings": "The binding energy is how far the lowest of the wall's places lies below the defect deep in the domain that it prefers. It's about zero or negative for a defect that repels the wall. The highest climb is the largest rise from any place to a later one as the wall passes, where steps beyond those calculated are taken to have the clean barrier.", "binding_energy_eV": {"r²SCAN+rVV10": 0.045, "r²SCAN": 0.038, "PBEsol": 0.065, "LDA": 0.07, "HSE06": 0.051}, "energy_deep_in_B_less_that_deep_in_A_eV": {"r²SCAN+rVV10": 0.0, "r²SCAN": 0.0, "PBEsol": 0.0, "LDA": 0.0, "HSE06": 0.0}, "clean_wall's_barrier_eV": {"r²SCAN+rVV10": 2.042, "r²SCAN": 2.048, "PBEsol": 1.873, "LDA": 1.946, "HSE06": 2.017}, "barrier_of_the_step_through_the_defect_upwards_and_downwards_eV": {"r²SCAN+rVV10": [1.872, 1.872], "r²SCAN": [1.885, 1.885], "PBEsol": [1.711, 1.711], "LDA": [1.772, 1.771], "HSE06": [1.854, 1.854]}, "highest_climb_to_pass_the_defect_upwards_and_downwards_eV": {"r²SCAN+rVV10": [2.111, 2.111], "r²SCAN": [2.108, 2.108], "PBEsol": [1.96, 1.959], "LDA": [2.039, 2.039], "HSE06": [2.088, 2.087]}, "agreement": "The methods agree on the sign of the defect's binding energy to the wall, and span 46% of the largest value. The methods agree on the sign of the barrier of the step through the defect, as the mean of its two directions, less the clean wall's, and span 7% of the largest value. The methods agree on the sign of the highest climb to pass the defect, in the harder direction, less the clean wall's barrier, and span 35% of the largest value.", "as_the_wall_passes": {"states": ["defect deep in A", "wall 3.9 Å below the defect", "top of band 1", "wall 2.3 Å below the defect", "top of band 2", "wall 0.8 Å below the defect", "top of band 3", "wall 0.8 Å above the defect", "top of band 4", "wall 2.3 Å above the defect", "top of band 5", "wall 3.9 Å above the defect", "defect deep in B"], "energies_eV": {"r²SCAN+rVV10": [0.0, -0.016, 2.066, 0.03, 2.046, -0.045, 1.827, -0.045, 2.046, 0.03, 2.066, -0.016, 0.0], "r²SCAN": [0.0, -0.017, 2.07, 0.029, 2.055, -0.038, 1.848, -0.038, 2.056, 0.029, 2.07, -0.017, 0.0], "PBEsol": [0.0, -0.013, 1.894, 0.022, 1.859, -0.065, 1.646, -0.065, 1.859, 0.022, 1.895, -0.013, 0.0], "LDA": [0.0, -0.013, 1.969, 0.024, 1.928, -0.07, 1.702, -0.07, 1.928, 0.023, 1.969, -0.013, 0.0], "HSE06": [0.0, -0.015, 2.037, 0.026, 2.016, -0.051, 1.803, -0.05, 2.017, 0.026, 2.037, -0.015, 0.0]}}, "in_r²SCAN+rVV10": {"clean_wall_energy_mJ_per_m2": 299, "single_domain": {"lattice_Å": {"a": 3.104, "c": 4.973}, "change_of_polarisation_as_the_wall_passes_by_Berry_phases_µC_per_cm2": 269.7}, "deep_in_A": {"Sc in place of Al": {"distances_to_the_nearest_counter_ions_Å": [2.04, 2.04, 2.04, 2.07, 2.95], "Bader_charge": 1.88}, "furthest_move_of_a_host_atom": "N, by 0.17 Å"}, "deep_in_B": {"Sc in place of Al": {"distances_to_the_nearest_counter_ions_Å": [2.04, 2.04, 2.04, 2.07, 2.95], "Bader_charge": 1.88}, "furthest_move_of_a_host_atom": "N, by 0.17 Å"}, "at_the_lowest_of_the_wall's_places": {"Sc in place of Al": {"distances_to_the_nearest_counter_ions_Å": [2.01, 2.03, 2.04, 2.12, 2.81], "Bader_charge": 1.88}, "furthest_move_of_a_host_atom": "N, by 0.20 Å"}}, "from_the_last_filled_level_to_the_first_empty_one_on_the_k-mesh_deep_in_A_deep_in_B_and_at_the_lowest_place_eV": {"r²SCAN+rVV10": [5.33, 5.33, 5.08], "HSE06": [6.2, 6.2, 6.03], "with_the_walls_and_no_defect": {"r²SCAN+rVV10": 5.43, "HSE06": 6.19}}, "structure_in_r²SCAN+rVV10": {"about": "The atoms within 3.9 Å of the defect at the lowest of the wall's places, in Å from it.", "atoms": ["Sc 0.000 0.000 0.000", "N -0.461 1.955 0.016", "N -0.478 -0.995 1.709", "N 0.087 -0.992 -1.775", "N 2.118 -0.017 -0.018", "Al 1.985 -0.938 -1.656", "N -2.810 0.002 0.011", "Al -2.358 1.830 0.014", "Al -2.344 -0.930 1.598", "Al 0.175 2.726 1.560", "Al 0.168 -0.017 3.149", "Al 0.170 -2.728 1.578", "Al 2.655 1.758 0.011", "Al 2.662 -0.908 1.532", "Al -0.511 -2.720 -1.666", "Al -0.542 2.748 -1.652", "Al -0.525 -0.011 -3.212", "Al -2.978 -0.928 -1.642", "N -0.420 1.784 3.098", "N -0.410 -3.588 0.012", "N 0.064 1.784 -3.156", "N 2.068 2.683 1.543", "N 2.068 -0.012 3.096", "N 2.065 -2.698 1.547"]}, "run_times": ["r²SCAN+rVV10 relaxation of the unit cell in our DFT code, with starts or steps proposed by the learned potential PET-MAD, and its Berry phases (4 atoms): 26 s on 8 vCPUs (AMD EPYC).", "r²SCAN+rVV10 relaxations and elastic bands of a clean wall in our DFT code, with starts or steps proposed by the learned potential PET-MAD (60 atoms): 322 s on 8 vCPUs (AMD EPYC).", "r²SCAN+rVV10 single points in our DFT code, with a search for lower electronic states (60 atoms): 61 s on 8 vCPUs (AMD EPYC).", "r²SCAN+rVV10 relaxations and elastic bands of the clean wall in the defect's cell, in our DFT code, with starts or steps proposed by the learned potential PET-MAD (240 atoms): 3,493 s on 16 vCPUs (AMD EPYC).", "r²SCAN+rVV10 relaxations of the defect with the wall at one place, in our DFT code, with starts or steps proposed by the learned potential PET-MAD, 8 runs (240 atoms): 153 to 213 s each on 16 vCPUs (AMD EPYC).", "r²SCAN+rVV10 relaxations in our DFT code, where the defect's forms at the wall's places differed, from each other's: 8 s on 16 vCPUs (AMD EPYC).", "r²SCAN+rVV10 elastic bands of one step of the wall, in our DFT code, with starts or steps proposed by the learned potential PET-MAD, 5 runs (240 atoms): 1,028 to 1,881 s each on 16 vCPUs (AMD EPYC).", "r²SCAN+rVV10 single points in our DFT code, with a search for lower electronic states, 2 runs (240 atoms): 378 to 1,377 s each on 16 vCPUs (AMD EPYC).", "r²SCAN relaxation of the unit cell in our DFT code, with starts or steps proposed by the learned potential PET-MAD, and its Berry phases (4 atoms): 22 s on 8 vCPUs (AMD EPYC).", "r²SCAN single points in our DFT code, with a search for lower electronic states, 2 runs (240 atoms): 807 to 1,142 s each on 16 vCPUs (AMD EPYC, Intel Xeon).", "PBEsol relaxation of the unit cell in our DFT code, with starts or steps proposed by the learned potential PET-MAD, and its Berry phases (4 atoms): 20 s on 8 vCPUs (AMD EPYC).", "PBEsol single points in our DFT code, with a search for lower electronic states, 2 runs (240 atoms): 165 to 291 s each on 16 vCPUs (AMD EPYC).", "LDA relaxation of the unit cell in our DFT code, with starts or steps proposed by the learned potential PET-MAD, and its Berry phases (4 atoms): 17 s on 8 vCPUs (AMD EPYC).", "LDA single points in our DFT code, with a search for lower electronic states, 2 runs (240 atoms): 189 to 295 s each on 16 vCPUs (AMD EPYC).", "HSE06 relaxation of the unit cell in our DFT code, with starts or steps proposed by the learned potential PET-MAD (4 atoms): 19 s on 8 vCPUs (AMD EPYC).", "HSE06 single points in our DFT code, with a search for lower electronic states, 2 runs (240 atoms): 85 to 155 s each on one H200."]}